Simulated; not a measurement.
{"material": "RuAl(110) on Mo₂C(110) (ζ-Fe₂N structure)", "family": "metal films on conducting carbides and nitrides", "design": {"metal": "RuAl(110)", "substrate": "Mo2C(110)"}, "interface": "RuAl(110) on Mo₂C(110) (ζ-Fe₂N structure)", "metal_structure": "caesium chloride", "model": "A clean film on a clean face, at 0 K. It is strained to a common cell with at least six of its atoms to a layer, and never to a smaller one or a multiple of that, even where the two lattices match, so it usually meets the face at many different sites. The work of adhesion is the work to part them, or twice the metal's surface energy if that is less. The contact angle follows from it by the Young–Dupré equation.", "method": "r²SCAN+rVV10 with PAW at 450 eV, in the DFT code. The learned potential PET-MAD searched for the face's reconstruction and the film's placing, and DFT relaxed the lowest that it found, with the ceramic's lower half held and the film's outer layers rigid. There is no dipole correction. Each material's crystal and surface energy, and an insulator's band edges, were calculated once beforehand, and aren't among this design's timed runs.", "check_against_measurements": {"summary": "The work of adhesion was compared with published wetting, mostly read at second hand (Samsonov 1980, Xiao 1996, Nicholas 1998, Frage 2002, and others). Nearly all is of liquid drops, whose works were divided by 0.78, the median ratio of the liquids' measured tensions to the calculated surface energies. Only six pairs on these crystals were scored, too few for a verdict. Changes between Ag, Cu, Co and Ni on TiN were 0.89 J/m² off, against 1.68 for predicting none. The one change of substrate was 2.7 J/m² off, against a single doubtful angle for Co on ZrN, so the least change is supported only for a change of metal. On TiN and TiC, Ag, Cu, Co and Sn came out 0.5 to 1.2 J/m² too high. Pairs that reacted in the laboratory or were disputed were left out, though some are allowed here, such as Co on TiC. The angle was not scored, and the height is unchecked. Those six are all on the rock salt structure. Two that were found later, Cu on Mo₂C and Ag on Ti₂SnC, were missed by 0.1 and 0.2 J/m². The second was calculated to wet fully, so its value is just twice silver's surface energy. The other structures are unchecked, as are films of Sb, Bi and compounds.", "properties": {"work of adhesion": {"bar": "missed, with an error in a change of 1.30 J/m² where at most 0.45 was allowed, on 4 independent changes where 8 were needed", "least_change_taken_as_resolved": "1.5 J/m²"}}}, "known_limit": "The work to part is the strained film's, while the metal's surface energy is the unstrained one. The contact angle, the cap on the work of adhesion and any interface energy therefore mix the two, and may be biased where the strain changes the film's area by over 5%, as it does in this cell. The size of that bias wasn't calculated.", "warnings": ["The film is perfectly ordered, and none of its elements is let gather at a face. Its contact angle is only formal."], "work_of_adhesion_J_per_m2": 4.32, "work_to_part_J_per_m2": 4.32, "work_to_part_before_sides_relax_J_per_m2": 4.98, "work_to_part_by_PET_MAD_J_per_m2": 3.69, "contact_angle_degrees": 53, "metal_surface_energy_J_per_m2": 2.7, "ceramic_surface_energy_mean_of_both_faces_J_per_m2": 3.33, "first_layer_above_highest_ceramic_atom_angstrom": 1.88, "first_layer_to_nearest_ceramic_atom": {"Al–Mo": {"least_angstrom": 2.68, "mean_angstrom": 2.79}, "Al–C": {"least_angstrom": 3.06, "mean_angstrom": 3.28}, "Ru–Mo": {"least_angstrom": 2.34, "mean_angstrom": 2.44}, "Ru–C": {"least_angstrom": 2.92, "mean_angstrom": 3.36}}, "in_the_top_angstrom_of_a_cell_of_the_bare_face": "4 Mo and 2 C", "area_angstrom2": 39.8, "film_principal_strains": [0.051, 0.008], "angle_as_laid_between_film_shortest_in_plane_bond_and_face_shortest_repeat_degrees": 0.0, "k_mesh": [5, 3, 1], "crystals": ["Mo₂C is indexed in Pbcn, with a = 4.718 Å, b = 6.040 Å, c = 5.197 Å, as DFT relaxed it. It started from the Materials Project's entry mp-1552, which PET-MAD relaxed first.", "RuAl is indexed in Pm-3m, with a = 2.977 Å, as DFT relaxed it. It started from the Crystallography Open Database's entry 1527371, which PET-MAD relaxed first."], "structure_relaxed_by_PET_MAD": {"cell_angstrom": [[0.0, 5.197, 0.0], [-7.664, 0.0, 0.0], [0.0, 0.0, 29.162]], "elements": ["Mo", "Mo", "Mo", "Mo", "C", "C", "C", "C", "Mo", "Mo", "Mo", "Mo", "Mo", "Mo", "Mo", "Mo", "C", "C", "C", "C", "Mo", "Mo", "Mo", "Mo", "Mo", "Mo", "Mo", "Mo", "C", "C", "C", "C", "Mo", "Mo", "Mo", "Mo", "Al", "Al", "Al", "Ru", "Ru", "Ru", "Al", "Al", "Al", "Ru", "Ru", "Ru", "Al", "Al", "Al", "Ru", "Ru", "Ru", "Al", "Al", "Al", "Ru", "Ru", "Ru"], "positions_angstrom": [[-3.366, 2.209, 5.5], [-7.199, 0.388, 5.5], [-0.824, 3.112, 6.356], [-4.656, 4.683, 6.356], [-2.696, 4.009, 5.951], [-6.528, 3.788, 5.952], [-0.053, 1.306, 7.166], [-3.885, 1.293, 7.166], [-1.97, 0.374, 7.127], [-5.802, 2.224, 7.127], [-6.932, 4.766, 8.102], [-3.101, 3.03, 8.102], [-0.57, 2.206, 8.992], [-4.404, 0.393, 8.992], [-5.556, 3.013, 9.909], [-1.724, 4.783, 9.909], [-7.485, 3.898, 9.95], [-3.652, 3.898, 9.95], [-4.823, 1.308, 10.868], [-0.974, 1.303, 10.855], [-6.737, 0.387, 10.932], [-2.906, 2.189, 10.903], [-4.059, 4.808, 11.806], [-0.22, 2.996, 11.83], [-5.346, 2.203, 12.724], [-1.436, 0.368, 12.701], [-6.444, 4.827, 13.685], [-2.599, 2.947, 13.563], [-4.537, 3.917, 13.633], [-0.674, 3.859, 13.736], [-1.885, 1.323, 14.548], [-5.751, 1.29, 14.66], [-7.641, 2.168, 14.758], [-3.803, 0.461, 14.577], [-1.355, 4.825, 15.49], [-4.761, 2.953, 15.453], [-8.333, 3.093, 17.473], [-5.749, 4.805, 17.422], [-10.88, 6.579, 17.394], [-8.183, 5.742, 17.495], [-5.891, 2.188, 17.448], [-10.884, 4.003, 17.244], [-9.609, 4.816, 19.514], [-7.025, 6.566, 19.623], [-12.143, 3.105, 19.495], [-7.038, 3.963, 19.475], [-12.143, 5.702, 19.447], [-9.629, 2.228, 19.446], [-8.318, 3.096, 21.557], [-5.763, 4.828, 21.557], [-10.872, 6.56, 21.557], [-8.318, 5.694, 21.557], [-5.763, 2.229, 21.557], [-10.872, 3.962, 21.557], [-9.595, 4.828, 23.662], [-7.04, 6.56, 23.662], [-12.15, 3.095, 23.662], [-7.04, 3.962, 23.662], [-12.15, 5.694, 23.662], [-9.595, 2.229, 23.662]]}, "structure_relaxed_by_DFT": {"cell_angstrom": [[0.0, 5.197, 0.0], [-7.664, 0.0, 0.0], [0.0, 0.0, 29.162]], "elements": ["Mo", "Mo", "Mo", "Mo", "C", "C", "C", "C", "Mo", "Mo", "Mo", "Mo", "Mo", "Mo", "Mo", "Mo", "C", "C", "C", "C", "Mo", "Mo", "Mo", "Mo", "Mo", "Mo", "Mo", "Mo", "C", "C", "C", "C", "Mo", "Mo", "Mo", "Mo", "Al", "Al", "Al", "Ru", "Ru", "Ru", "Al", "Al", "Al", "Ru", "Ru", "Ru", "Al", "Al", "Al", "Ru", "Ru", "Ru", "Al", "Al", "Al", "Ru", "Ru", "Ru"], "positions_angstrom": [[-3.366, 2.209, 5.5], [-7.199, 0.388, 5.5], [-0.824, 3.112, 6.356], [-4.656, 4.683, 6.356], [-2.696, 4.009, 5.951], [-6.528, 3.788, 5.952], [-0.053, 1.306, 7.166], [-3.885, 1.293, 7.166], [-1.97, 0.374, 7.127], [-5.802, 2.224, 7.127], [-6.932, 4.766, 8.102], [-3.101, 3.03, 8.102], [-0.57, 2.206, 8.992], [-4.404, 0.393, 8.992], [-5.556, 3.013, 9.909], [-1.724, 4.783, 9.909], [-7.485, 3.898, 9.95], [-3.652, 3.898, 9.95], [-4.817, 1.305, 10.875], [-0.974, 1.307, 10.865], [-6.745, 0.407, 10.906], [-2.911, 2.177, 10.892], [-4.072, 4.792, 11.802], [-0.224, 3.012, 11.816], [-5.37, 2.204, 12.711], [-1.481, 0.371, 12.696], [-6.477, 4.825, 13.627], [-2.637, 2.967, 13.539], [-4.561, 3.922, 13.637], [-0.698, 3.85, 13.718], [-1.948, 1.318, 14.516], [-5.801, 1.282, 14.64], [-7.691, 2.164, 14.724], [-3.87, 0.45, 14.621], [-1.332, 4.844, 15.469], [-4.8, 2.94, 15.444], [-8.374, 3.073, 17.385], [-5.749, 4.774, 17.337], [-10.887, 6.581, 17.294], [-8.173, 5.738, 17.465], [-5.917, 2.142, 17.424], [-10.892, 4.002, 17.195], [-9.633, 4.792, 19.457], [-7.044, 6.562, 19.588], [-12.154, 3.108, 19.435], [-7.055, 3.949, 19.373], [-12.166, 5.7, 19.351], [-9.65, 2.205, 19.356], [-8.339, 3.094, 21.476], [-5.784, 4.827, 21.476], [-10.893, 6.559, 21.476], [-8.339, 5.693, 21.476], [-5.784, 2.228, 21.476], [-10.893, 3.96, 21.476], [-9.616, 4.827, 23.581], [-7.061, 6.559, 23.581], [-12.171, 3.094, 23.581], [-7.061, 3.96, 23.581], [-12.171, 5.693, 23.581], [-9.616, 2.228, 23.581]]}, "run_times": ["search of a film's placings with PET-MAD (60 atoms): 43 s on 16 vCPUs (AMD EPYC).", "r²SCAN+rVV10 relaxation of a slab, 5 runs (24 to 60 atoms): 37 to 127 s each on 16 vCPUs (AMD EPYC, Intel Xeon)."]}